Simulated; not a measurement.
{"step": "Ti(N(CH3)2)3Cp(NH)* + H* → Ti(N(CH3)2)2Cp(NH)* + HN(CH3)2*", "abbreviations": {"Cp": "cyclopentadienyl, C5H5"}, "face": "TiN(100)", "about": "Part of a network of reactions for the thermal atomic layer deposition of TiN on itself. The slab was cut from the crystal at rev-vdW-DF2's lattice (a = 4.230 Å), and is 6.4 Å thick, with its lowest 50% of atoms held and N and Ti outermost. In rev-vdW-DF2 it had the lowest surface energy of 6 endings with the film's own formula, of 6 low-index faces that aren't polar, each in its smallest cell. In rev-vdW-DF2's tests of this slab with Cl, CO and an adatom, a finer k-mesh than the energies' moved an energy of adsorption by up to 0.03 eV (1.4%), a wider cell (where the site was the same) by 0.010 eV (0.5%), and more held layers by 0.12 eV (6.2%), where the percentages are of those energies' mean size. Its low work function can bring the program's warning of density in the vacuum, but 7.5 Å more vacuum moved the energies of NH₃, NH₂ and Br by under 0.001 eV (0.1% of their binding). Vibrations are taken on a rigid slab, so by the reduced mass the stretch of a bond to one of its N, other than H's, can be a quarter or more too low.", "method": "Plane-wave PAW DFT in our DFT code. rev-vdW-DF2 made the structures and vibrations, from starts that learned potentials proposed, and r²SCAN+rVV10, optB88-vdW and RPBE are single points on those structures. optB88-vdW is close kin to rev-vdW-DF2, so their agreement shows little, and RPBE has no dispersion, so it binds large fragments too weakly. A star marks what is adsorbed. Each fragment is alone in its cell on a clean face, where a film that grows is crowded and rough. Energies are electronic, with no zero-point energy unless they say so. The slab is Ti60N60, with its lowest 60 atoms held, in a cell of 1.34 nm² by 25 Å, with a dipole correction. Its k-mesh is 2×2 shifted for structures and 2×2 shifted for energies, which are extrapolated from a Gaussian smearing of 0.2 eV. Each energy had a search for lower electronic states. rev-vdW-DF2's also tested for a magnet, and the other methods have spin only where it found one. Wavenumbers are with the slab held still, so by the reduced mass the stretch of a bond to one of its atoms is too low, by up to about half where that atom is much the lighter. Reactants and products are each at their lowest found, and apart, from runs that aren't among those timed here. Atoms count as bonded within 1.22 times the sum of their covalent radii plus 0.1 Å, and hollows of different stacking aren't told apart.", "search": "The learned potential PET-MAD began 36 scans and 80 guesses with the bonds half made, and refined the lowest. Another learned potential climbed from 32 copies of the lowest tops. DFT tried 3 of the lowest paths, and a lower one may exist. Moves between sites and conformers are taken to be faster than the step. One calculator jumped between all these structures, which is the likely cause of any warning on its trajectory's energy.", "known_errors": ["Against 15 barriers of small molecules on Ru, Rh, Ir and NiAl, derived from measurements (three are those of functionals that match molecular beams, one of them RPBE), the mean absolute error was 0.41 eV (46% of the mean size) in rev-vdW-DF2, 0.50 (55%) in r²SCAN+rVV10, 0.35 (39%) in optB88-vdW and 0.16 (18%) in RPBE. On average rev-vdW-DF2 put the 7 from the gas 0.56 eV (77%) too low, the 5 splittings on the surface 0.29 eV (31%) too low and the 3 recombinations 0.28 eV (22%) too high. In rev-vdW-DF2, 29 differences between them of over 0.2 eV (0.87 on average) were 58% off, and 86% had the right sign. So rev-vdW-DF2 missed our pass mark (0.2 eV and 25%, with differences under 50% off and 85% right in sign). RPBE met it. Trends between faces are barely tested. No measured case had a halogen, a precursor or a large ligand, or was on Mo or a silicide.", "In all 26 whole reactions that were checked against tabulated enthalpies (of metal halides, carbonyls and RuO₄), all four methods put the way from the gaseous precursor to the film too far uphill, by a mean 1.6 to 1.9 eV a molecule (47% to 57% of the mean size). Their spread doesn't show this error, and how it's shared among the steps is unknown.", "A random 162 steps were searched again on PET-MAD alone, about three times as hard and from another seed. In rev-vdW-DF2 its top was over 0.1 eV lower (about 14% of a typical barrier) in 24, and that much higher in 11. Only 10 of the lower ones were converged saddles that lead to the products, and those were at most 0.5 eV lower.", "As a test of the program alone, VASP made r²SCAN+rVV10 single points on the same structures for 1099 steps of smaller fragments without spin. Its barriers differed from our DFT code's by a mean 0.004 eV (0.6% of their mean size), and by at most 0.03."], "outcome": "The top is a saddle that was converged on DFT's forces, with a negative curvature along its mode. DFT relaxations from its two sides gave the structures before and after it. Those could stop at 0.05 eV/Å, so either may be a shelf and no true minimum.", "top_above_the_reactants_eV": {"rev-vdW-DF2": 0.52, "r²SCAN+rVV10": 0.7, "optB88-vdW": 0.62, "RPBE": 0.55, "range": "0.18 eV, 30% of their mean size (0.18 eV without RPBE)"}, "reaction_energy_eV": {"rev-vdW-DF2": -1.99, "r²SCAN+rVV10": -1.84, "optB88-vdW": -1.88, "RPBE": -1.86, "range": "0.15 eV, 8% of their mean size (0.15 eV without RPBE)", "signs": "agree"}, "rates": {"about": "By transition-state theory, at kT/h over the highest in free energy of the top and the two sides, with no tunnelling, diffusion or count of equivalent paths. Where two fragments meet, a constant is per site, and is to be multiplied by both coverages. The adsorbate's atoms vibrate harmonically on a rigid slab, with imaginary modes and those under 50 cm⁻¹ raised to that, which understates the entropy of what is loosely bound.", "°C": [200, 300, 400], "forward": {"rev-vdW-DF2_zero_point_change_to_the_top_eV": 0.09, "rev-vdW-DF2_prefactor_over_the_top_at_300_°C_per_s": "3.2e+12", "log10_rate_constant_per_s": {"rev-vdW-DF2": [6.0, 7.2, 8.0], "r²SCAN+rVV10": [4.1, 5.6, 6.6], "optB88-vdW": [4.9, 6.2, 7.2], "RPBE": [5.7, 6.9, 7.7], "range": [1.9, 1.6, 1.4], "range_without_RPBE": [1.9, 1.6, 1.4]}}, "backward": {"rev-vdW-DF2_zero_point_change_to_the_top_eV": -0.03, "rev-vdW-DF2_prefactor_over_the_top_at_300_°C_per_s": "2.5e+11", "log10_rate_constant_per_s": {"rev-vdW-DF2": [-15.0, -10.4, -7.2], "r²SCAN+rVV10": [-15.3, -10.7, -7.4], "optB88-vdW": [-15.0, -10.4, -7.2], "RPBE": [-13.9, -9.5, -6.4], "range": [1.4, 1.2, 1.0], "range_without_RPBE": [0.3, 0.3, 0.2]}}}, "in_rev-vdW-DF2": {"apart": {"Ti(N(CH3)2)3Cp(NH)*": "N to 1 Ti (×3); C to 1 Ti; H to 1 Ti", "H*": "H to 1 Ti", "Ti(N(CH3)2)2Cp(NH)*": "Ti to 1 N and 4 Ti; N to 1 Ti (×3)", "HN(CH3)2*": "N to 1 Ti"}, "along_the_path": {"before": {"eV_against_the_top_on_the_structures_mesh": -0.01, "parting_Ti1–N6_Å": 2.42, "forming_N6–H41_Å": 2.53, "bonded": "N to 1 Ti (×3); H to 1 Ti; H to 1 N"}, "top": {"eV_against_the_top_on_the_structures_mesh": 0.0, "parting_Ti1–N6_Å": 2.75, "forming_N6–H41_Å": 2.35, "bonded": "N to 1 Ti (×3); H to 1 N"}, "after": {"eV_against_the_top_on_the_structures_mesh": -1.15, "parting_Ti1–N6_Å": 4.41, "forming_N6–H41_Å": 1.03, "bonded": "N to 1 Ti"}}, "at_the_top": {"bonds_to_the_slab_Å": {"N6–Ti(s)": [2.28], "N15–Ti(s)": [2.44], "N39–Ti(s)": [1.95], "H41–N(s)": [1.03]}, "own_bonds_Å": {"C2–N6": 1.46, "N6–C7": 1.47, "Ti1–N15": 2.22, "C11–N15": 1.46, "N15–C16": 1.47, "Ti1–N24": 2.03, "C20–N24": 1.43, "N24–C25": 1.46, "Ti1–C29": 2.45, "Ti1–C31": 2.47, "C29–C31": 1.41, "Ti1–C33": 2.45, "C31–C33": 1.41, "Ti1–C35": 2.39, "C33–C35": 1.41, "Ti1–C37": 2.4, "C29–C37": 1.41, "C35–C37": 1.42, "Ti1–N39": 1.93}, "bader_charge_e": -0.87, "bader_charges_e": {"Ti1": 1.9, "C2": 0.33, "N6": -1.08, "C7": 0.31, "C11": 0.31, "N15": -1.08, "C16": 0.31, "C20": 0.31, "N24": -1.08, "C25": 0.34, "C29": -0.11, "C31": -0.13, "C33": -0.1, "C35": -0.16, "C37": -0.14, "N39": -1.24}, "work_function_eV": {"clean": 3.18, "with_it": 3.16}, "d_band_centre_of_the_bonded_atoms_when_clean_eV": 0.79, "largest_move_of_a_slab_atom_Å": 0.27, "wavenumbers_cm-1": "44i 58 71 81 93 104 120 135 154 163 174 192 204 209 216 229 238 243 254 263 269 275 284 290 306 321 333 356 360 365 374 406 420 437 445 451 460 485 486 544 554 594 597 644 789 794 796 813 836 836 884 888 895 900 953 1007 1012 1017 1019 1034 1048 1059 1062 1064 1073 1086 1097 1103 1109 1114 1140 1153 1173 1179 1213 1255 1339 1341 1360 1371 1378 1379 1390 1397 1407 1412 1413 1429 1434 1436 1437 1440 1442 1449 1452 1454 1468 1520 2613 2731 2753 2755 2808 2831 2834 2857 2873 2875 2878 2897 2930 3020 3022 3037 3039 3044 3127 3135 3149 3158 3176 3182 3384", "structure_Å": "Ti1 0.00 0.00 3.30; C2 0.90 3.18 2.69; H3 1.32 4.12 2.22; H4 0.97 3.39 3.78; H5 -0.16 3.11 2.41; N6 1.63 1.98 2.31; C7 2.93 2.05 2.99; H8 2.84 1.91 4.08; H9 3.42 3.05 2.86; H10 3.63 1.30 2.61; C11 -2.26 -1.98 2.64; H12 -2.68 -2.86 2.08; H13 -2.51 -2.20 3.70; H14 -2.78 -1.06 2.34; N15 -0.82 -1.86 2.42; C16 -0.23 -3.13 2.89; H17 -0.74 -3.99 2.40; H18 -0.35 -3.27 3.98; H19 0.84 -3.17 2.65; C20 2.77 -1.06 2.54; H21 2.81 -2.06 2.03; H22 2.63 -0.24 1.82; H23 3.79 -0.92 2.95; N24 1.74 -1.01 3.53; C25 2.13 -1.95 4.57; H26 1.30 -2.21 5.24; H27 2.49 -2.91 4.13; H28 2.96 -1.56 5.18; C29 -1.21 1.52 4.80; H30 -1.64 2.43 4.39; C31 0.08 1.39 5.34; H32 0.82 2.18 5.44; C33 0.26 0.05 5.74; H34 1.16 -0.35 6.20; C35 -0.91 -0.67 5.41; H36 -1.08 -1.74 5.57; C37 -1.83 0.24 4.83; H38 -2.83 0.01 4.47; N39 -1.14 0.95 2.06; H40 -1.97 1.41 2.44; H41 2.87 3.58 1.13; Ti(s) 1.68 1.72 0.05; Ti(s) -0.44 -1.82 0.01; Ti(s) -1.16 1.06 0.11; N(s) 2.86 3.64 0.10"}}, "notes": ["Whatever has over nine atoms other than H is in a wider cell than the rest. Each energy is taken against its own cell's clean slab."], "run_times": ["a search for a fragment's poses with the learned potential PET-MAD (160 atoms): 2,345 s on 16 vCPUs (Intel Xeon).", "a search for a step's saddles with the learned potential PET-MAD (161 atoms): 4,636 s on 16 vCPUs (AMD EPYC).", "rev-vdW-DF2 search for a saddle and its ends in our DFT code, with the learned potential PET-MAD choosing the steps (161 atoms): 2,917 s on 16 vCPUs (AMD EPYC).", "rev-vdW-DF2 relaxation of a slab in our DFT code (120 atoms): 53 s on 16 vCPUs (AMD EPYC).", "rev-vdW-DF2 single point on a slab in our DFT code, with a search for lower electronic states, 3 runs (120 to 161 atoms): 85 to 949 s each on 16 vCPUs (AMD EPYC, Intel Xeon).", "r²SCAN+rVV10 single point on a slab in our DFT code, with a search for lower electronic states, 2 runs (120 to 161 atoms): 197 to 297 s each on 16 vCPUs (AMD EPYC, Intel Xeon).", "optB88-vdW single point on a slab in our DFT code, with a search for lower electronic states, 2 runs (120 to 161 atoms): 63 to 151 s each on 16 vCPUs (AMD EPYC, Intel Xeon).", "RPBE single point on a slab in our DFT code, with a search for lower electronic states, 2 runs (120 to 161 atoms): 45 to 92 s each on 16 vCPUs (AMD EPYC, Intel Xeon).", "searches for saddles and their ends with a learned potential, and not DFT (161 atoms): 35 s on one shared H100.", "rev-vdW-DF2 force constants of an adsorbate by finite differences in our DFT code, 7 runs (161 atoms): 839 to 2,736 s each on 16 vCPUs (AMD EPYC, Intel Xeon)."]}